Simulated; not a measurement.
{"formula": "ScVO4", "space_group": "I4_1/a", "property": "Seebeck coefficient against doping and temperature", "of": {"carriers": "electrons"}, "method": {"name": "Boltzmann equation at a constant relaxation time, on HSE06's bands with spin–orbit coupling, as our own script fitted them to its levels and r²SCAN's", "program": "The DFT code and BoltzTraP2 26.3.1"}, "notes": ["BoltzTraP2 interpolated the bands from 169 k-points that symmetry leaves distinct, and misses further points near the edges by about 1 meV.", "Each mass is that of one parabolic band with as many electrons and the same conductivity or Seebeck coefficient.", "The values without an axis are for grains of all orientations side by side.", "While one sign of carrier conducts, the coefficient depends on how the relaxation time changes with energy, and not on its length. The second set of values has scattering in proportion to the density of states, which in doped crystals missed measurements by more, nearly always falling short, and sometimes had the wrong sign.", "Doping only moves the Fermi level in the static crystal's bands, which is crude at 10²¹ per cm³. Phonon drag and polarons are left out, and whether the crystal can be so doped or so heated isn't calculated.", "The remaining notes are on the crystal's structure and ground state.", "In our tests on thirteen oxides of pentavalent V, the gap in r²SCAN was from 13% narrower than the measured one to 30% wider, and more often wider."], "caution": "Some of these results are doubtful; see the notes after them.", "values": {"net_doping_per_cm3": [1e+18, 1e+19, 1e+20, 1e+21], "seebeck_coefficient_microvolt_per_K": {"300 K": [-750, -552, -357, -180], "600 K": [-840, -641, -443, -248], "900 K": [-870, -672, -474, -275]}, "seebeck_coefficient_with_scattering_by_density_of_states_microvolt_per_K": {"300 K": [-670, -472, -277, -106], "600 K": [-782, -584, -387, -201], "900 K": [-838, -640, -442, -248]}, "seebeck_coefficient_by_axis_microvolt_per_K": {"a": {"300 K": [-748, -550, -355, -179], "600 K": [-838, -639, -441, -246], "900 K": [-868, -669, -471, -273]}, "c": {"300 K": [-790, -592, -396, -210], "600 K": [-870, -672, -473, -276], "900 K": [-904, -706, -507, -309]}}, "conductivity_over_relaxation_time_1e18_per_ohm_m_s": {"300 K": [0.0077, 0.077, 0.77, 7.3], "600 K": [0.0064, 0.064, 0.64, 6.2], "900 K": [0.0054, 0.054, 0.54, 5.2]}, "conductivity_over_relaxation_time_by_axis_1e18_per_ohm_m_s": {"a": {"300 K": [0.011, 0.11, 1.1, 10], "600 K": [0.009, 0.09, 0.9, 8.6], "900 K": [0.0075, 0.075, 0.75, 7.3]}, "c": {"300 K": [0.0011, 0.011, 0.11, 1.2], "600 K": [0.0012, 0.012, 0.12, 1.2], "900 K": [0.0012, 0.012, 0.12, 1.2]}}, "fermi_level_above_the_conduction_band_bottom_eV": {"300 K": [-0.16, -0.1, -0.04, 0.04], "600 K": [-0.38, -0.26, -0.14, -0.01], "900 K": [-0.62, -0.44, -0.26, -0.08]}, "conductivity_mass_in_electron_masses": {"300 K": [3.6, 3.7, 3.7, 3.9], "600 K": [4.4, 4.4, 4.4, 4.6], "900 K": [5.2, 5.2, 5.3, 5.4]}, "seebeck_mass_in_electron_masses": {"300 K": [7.3, 7.3, 7.4, 8.1], "600 K": [7.3, 7.3, 7.3, 7.2], "900 K": [6.2, 6.2, 6.2, 6.0]}, "highest_power_factor_over_relaxation_time_1e10_W_per_m_K2_s": {"300 K": 24, "600 K": 38, "900 K": 40}, "doping_at_that_power_factor_per_cm3": {"300 K": 1e+21, "600 K": 1e+21, "900 K": 1e+21}, "seebeck_coefficient_at_that_power_factor_microvolt_per_K": {"300 K": -180, "600 K": -248, "900 K": -275}, "gap_of_these_bands_eV": 3.98}, "structure": {"origin_choice": 2, "cell": {"a": 4.851, "c": 10.621}, "sites": [["Sc", "4a", 0, 0.25, 0.125], ["V", "4b", 0, 0.25, 0.625], ["O", "16f", 0.1617, 0.0111, 0.2928]], "relaxed_in": "r²SCAN", "starting_structure": "a calculated one from the Open Quantum Materials Database"}, "ground_state": {"method": "r²SCAN", "program": "dft", "energy_above_hull_meV_per_atom": 24, "magnetic_order": "none"}, "notes_on_the_results": {"notes": ["The bands are r²SCAN's, corrected by a fit to HSE06's own levels at 46 k-points. Near the edges the fit misses a point that is left out of it by about 2 meV, on average.", "The bands have a gap of 3.98 eV, against a gap of 2.77 eV in r²SCAN with spin–orbit coupling.", "Within 0.3 eV of their bottom, the conduction bands have minima at Γ (one valley), at the zone-boundary point k = (0, 0, 1) (one valley, 0.03 eV higher), at a point near k = (0.51, 0.42, 0.12) (one valley, 0.07 eV higher) and at the zone-boundary point k = (0.5, 0.5, 0) (one valley, 0.09 eV higher). Here k is in the reciprocal axes of the conventional cell. Valleys with a barrier of under 15 meV between them count as one.", "The highest power factor is sought among the dopings of 10¹⁷ to 10²¹ per cm³ that give the coefficient the carriers' own sign, and leave the Fermi level within 0.5 eV of the gap. At 300, 600 and 900 K it is still rising at one of those limits.", "The remaining notes are on the crystal's structure and ground state.", "The crystal lies 24 meV per atom above another structure of this formula, a measured one (COD 4501809) in space group I4_1/amd."], "on_the_method": {"known_error": "In our only tests with gaps over 1 eV in r²SCAN, on three oxides and TiCoSb, whose gaps reach 2.2 eV, it fell short of all 14 measured coefficients, typically by a third."}}, "run_times": {"this_property": ["r²SCAN+SOC single point with band energies, 4 runs (12 atoms, 75 k-points): from 6 s (bands at 8 k-points) to 20 s (bands at 121 k-points) on 16 vCPUs (AMD EPYC), summing to 45 s.", "Gaussian-process model of a hybrid's correction to the bands, 3 runs: 1 to 2 s each on 4 vCPUs (AMD EPYC), summing to 4 s.", "HSE06+SOC single point with band energies, 2 runs (12 atoms, 32 k-points, light settings): 62 s (bands at 17 k-points) and 84 s (bands at 21 k-points) on 16 vCPUs (AMD EPYC).", "BoltzTraP2, band interpolation and Boltzmann transport (12 atoms, 11 bands, 169 irreducible k-points): 7 s on 4 vCPUs (AMD EPYC).", "BoltzTraP2, band interpolation and search for valleys (12 atoms, 11 bands, 169 irreducible k-points): 2 s on 4 vCPUs (AMD EPYC).", "Together these used 52 vCPU-minutes."]}}